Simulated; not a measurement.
{"material": "amorphous SiO₂/largely crystalline HfO₂ with an oxide layer of 50% Gd and 50% La", "family": "dipole layers between amorphous silica and largely crystalline hafnia", "design": {"dopant": "La", "codopant": "Gd", "share": 50}, "added_cations_1e14_per_cm2": {"Gd": 3.63, "La": 3.63}, "method": "Learned potentials made this structure. NEP89 quenched the two films, and PET-MAD relaxed them, and then, with every mass set to 25 u, melted the middle of the stack at 5000 K, held it at 3200 K for 4.5 ps, cooled it to 1400 K in 9 ps and then to 100 K, and relaxed it. r²SCAN in VASP at 420 eV (PAW, Γ point, dipole correction) then relaxed it for up to 12 steps, towards 0.12 eV/Å. Atoms tagged 0 stayed where the potentials put them, and those tagged 2 moved as one body. A threshold shift is the vacuum step of a blank, which is the same stack with a layer of HfO₂, less this stack's. The learned potential is poor for open 4f shells, so it melted Y in place of Gd, and only the DFT relaxation tells the two apart. There Gd is trivalent, with its 4f electrons held in the core, so their levels are left out of the gap. Our DFT code has no PAW file of Eu, Gd or Yb with 4f in the core, so VASP calculated these cells. The undoped ones are our DFT code's.", "check_against_measurements": "This method missed its check: for six elements, differences between mean shifts were 0.32 V off, where 0.25 was allowed and predicting no change gives 0.44. That supports a large change's direction, and not its size. The other quantities are unchecked. Measured with Gd alone, in other stacks: about −0.35 V from a cap of unknown dose, though +0.11 V without the gate's silicon overlayer (Caraveo-Frescas et al., Applied Physics Letters, 2012).", "limits": "There is no silicon channel, gate metal or fixed charge, and the layer was put at the interface by hand. The potentials have no explicit long-range electrostatics. PET-MAD's energies favour large dipoles more than r²SCAN's do, so it probably exaggerates differences between layers. The slab's free faces can set its gap. The melt's height is fixed by an assumed volume for each oxide, which the added thickness mostly repeats.", "note": "This is one small glass. Its step scatters from glass to glass by 0.6 to 1.2 V, depending on the layer, so only the mean of many is a prediction. A state's shares are of its weight inside VASP's PAW spheres, and another division would give other shares.", "zero_of_the_shifts": "The blank only adds HfO₂ to HfO₂, which should shift nothing, yet its vacuum step lies 0.26 ± 0.05 V from that of the stack with no layer, for an unknown cause. So the zero of these shifts is unsure by about that much, and those from the blank were mostly more negative than the measured ones.", "threshold_shift_of_all_cells_V": {"mean": -0.617, "standard_error": 0.077, "cells": 128, "mean_from_the_stack_with_no_layer": -0.352}, "r2SCAN": {"vacuum_step_hafnia_less_silica_eV": -0.092, "slab_gap_eV": 4.033, "highest_filled_state_shares": {"Si": 0.0, "O": 0.94, "Hf": 0.06, "La": 0.0, "Gd": 0.0}, "lowest_empty_state_shares": {"Si": 0.1, "O": 0.25, "Hf": 0.14, "La": 0.39, "Gd": 0.11}, "threshold_shift_V": -1.687, "largest_force_left_eV_per_angstrom": 0.233, "dopants": {"Gd": {"effective_coordination_number": 5.75, "oxygen_bond_angstrom": 2.326, "share_of_its_oxygens_on_Si": 0.43, "share_of_its_oxygens_on_Hf": 0.62}, "La": {"effective_coordination_number": 5.15, "oxygen_bond_angstrom": 2.39, "share_of_its_oxygens_on_Si": 0.5, "share_of_its_oxygens_on_Hf": 0.45}}, "Si_O_Si_bridges": 41, "oxygens_on_one_Si": 14, "O_O_bonds": 0}, "structure_from_the_learned_potentials": {"cell_angstrom": [10.5, 10.5, 29.0], "elements": "Si O O Si O O O O O O O O O O Si O O O O Si O Si O Si O O O Si O O Si O Si Si O O O O O Si O O Si Si Si Si Si O O O O O O Si Si O O O Si Si Si Si O O O O O O Si Si O O O O O Hf O O Hf Hf O O O Hf Hf O Hf O Hf O O Hf O O O O O O O O O O Hf Hf O Hf O Hf Hf Hf O O Hf O O O O O O O O Hf O O O O O O Hf O O Hf O Hf Hf O Hf O Hf Hf Hf O O O La O Gd O La O La O Gd O O O O O O La Gd O O Gd", "tags": "01100000110010110111111101010010011001101110101111100110110000110000011012222112121222122211122222122121112111112111221112112121122211112221212211111111111111111111", "positions_angstrom": [[5.218, 5.362, 7.966], [3.021, 3.148, 16.127], [8.137, 6.261, 9.55], [4.324, 3.213, 6.078], [1.137, 1.319, 5.893], [6.629, 0.207, 6.096], [0.399, 10.289, 8.048], [4.559, 6.758, 7.408], [2.734, 5.978, 10.44], [4.616, 0.63, 13.429], [2.836, 3.386, 5.436], [2.194, 7.564, 6.623], [0.982, 8.089, 9.75], [7.838, 1.337, 8.213], [2.128, 2.312, 9.209], [0.094, 5.528, 10.02], [4.456, 1.588, 6.206], [9.158, 9.319, 9.833], [6.223, 7.378, 11.389], [7.207, 3.367, 14.424], [5.569, 5.614, 9.514], [3.948, 10.237, 9.26], [4.19, 10.095, 10.88], [6.221, 3.677, 11.578], [0.028, 6.51, 5.475], [0.848, 2.137, 10.182], [10.154, 7.907, 7.628], [1.184, 6.676, 10.539], [5.563, 3.87, 5.201], [4.366, 4.037, 7.5], [3.15, 4.439, 11.127], [4.326, 9.26, 6.255], [7.028, 4.199, 5.903], [9.248, 5.135, 9.108], [1.02, 6.996, 12.113], [3.38, 8.829, 8.619], [7.637, 2.713, 6.112], [8.495, 1.17, 10.737], [4.709, 4.343, 11.675], [1.472, 2.885, 6.172], [2.235, 4.407, 12.412], [0.234, 0.025, 11.616], [9.151, 10.258, 11.176], [0.607, 7.782, 6.305], [2.209, 4.623, 16.189], [0.201, 0.11, 6.426], [0.89, 1.559, 11.718], [7.199, 4.979, 11.512], [0.065, 2.469, 12.706], [5.311, 2.014, 17.926], [8.714, 9.44, 12.487], [1.792, 2.91, 7.764], [9.182, 0.542, 6.115], [6.788, 6.186, 10.473], [7.915, 2.202, 9.61], [9.522, 5.233, 7.525], [6.489, 2.732, 10.261], [2.853, 0.893, 9.048], [10.381, 8.952, 8.861], [7.81, 1.194, 6.611], [5.103, 0.162, 6.648], [3.623, 8.076, 7.194], [8.806, 3.584, 9.437], [6.692, 2.921, 12.914], [5.194, 0.178, 8.255], [0.514, 9.245, 5.591], [6.644, 5.122, 7.198], [0.252, 3.848, 5.699], [9.777, 5.136, 5.937], [3.534, 0.073, 12.392], [3.096, 3.374, 9.942], [8.309, 4.967, 5.216], [3.665, 1.816, 19.881], [5.315, 8.418, 21.974], [5.316, 5.699, 21.789], [1.818, 6.954, 23.371], [1.817, 5.7, 21.789], [3.326, 4.529, 19.972], [8.857, 5.746, 19.68], [5.313, 1.698, 23.363], [7.097, 9.807, 20.165], [3.563, 0.405, 23.727], [7.328, 6.692, 15.977], [7.064, 9.536, 22.26], [0.065, 4.291, 22.277], [1.812, 3.173, 21.981], [10.5, 8.396, 18.503], [7.062, 2.846, 23.797], [8.812, 1.698, 23.365], [8.815, 3.177, 21.984], [9.546, 7.126, 14.069], [1.583, 0.889, 16.352], [10.45, 1.742, 19.749], [7.064, 8.1, 23.793], [1.808, 0.45, 21.776], [8.819, 5.704, 21.796], [8.812, 0.451, 21.776], [1.817, 8.42, 21.973], [7.239, 1.933, 15.23], [0.063, 2.845, 23.799], [5.313, 0.447, 21.775], [5.387, 4.488, 17.771], [3.565, 4.288, 22.27], [1.826, 0.634, 19.71], [0.062, 4.446, 20.002], [3.665, 3.235, 18.448], [3.566, 8.102, 23.792], [1.722, 5.782, 19.667], [6.964, 3.304, 18.502], [10.425, 3.06, 18.262], [8.905, 9.841, 17.987], [5.683, 9.84, 17.987], [5.316, 6.952, 23.372], [5.169, 6.899, 14.247], [3.516, 9.812, 19.923], [8.542, 1.996, 18.011], [7.062, 0.404, 23.732], [3.568, 5.657, 23.744], [6.961, 1.842, 19.915], [0.347, 10.332, 15.132], [1.392, 10.059, 17.893], [3.566, 9.537, 22.256], [7.249, 4.519, 20.065], [0.032, 2.216, 16.417], [7.066, 5.657, 23.75], [1.65, 4.605, 17.802], [8.816, 8.423, 21.982], [0.083, 9.782, 20.15], [8.678, 0.568, 19.672], [5.315, 3.172, 21.978], [0.073, 5.658, 23.753], [1.812, 1.698, 23.364], [8.406, 7.324, 18.527], [5.365, 0.533, 19.613], [5.383, 5.795, 16.1], [1.896, 2.061, 18.186], [0.067, 9.538, 22.258], [0.06, 0.404, 23.733], [8.818, 6.955, 23.378], [7.1, 8.46, 17.413], [7.065, 4.291, 22.275], [3.444, 0.283, 16.082], [3.563, 2.846, 23.793], [0.07, 8.101, 23.792], [0.02, 4.712, 13.067], [0.122, 7.539, 16.773], [4.885, 1.719, 15.344], [10.489, 6.949, 19.935], [7.359, 7.903, 13.837], [7.494, 9.398, 15.676], [3.572, 8.738, 17.596], [2.432, 1.249, 12.12], [9.416, 5.97, 16.042], [8.521, 4.281, 14.486], [3.327, 5.784, 16.066], [5.374, 7.352, 17.407], [5.859, 4.032, 15.078], [0.901, 4.856, 15.274], [2.108, 7.468, 18.769], [3.981, 7.228, 12.456], [0.352, 8.822, 13.432], [2.766, 9.202, 12.908], [8.889, 4.555, 17.93], [8.841, 0.666, 16.09]]}, "structure_after_r2SCAN": {"cell_angstrom": [10.5, 10.5, 29.0], "elements": "Si O O Si O O O O O O O O O O Si O O O O Si O Si O Si O O O Si O O Si O Si Si O O O O O Si O O Si Si Si Si Si O O O O O O Si Si O O O Si Si Si Si O O O O O O Si Si O O O O O Hf O O Hf Hf O O O Hf Hf O Hf O Hf O O Hf O O O O O O O O O O Hf Hf O Hf O Hf Hf Hf O O Hf O O O O O O O O Hf O O O O O O Hf O O Hf O Hf Hf O Hf O Hf Hf Hf O O O La O Gd O La O La O Gd O O O O O O La Gd O O Gd", "tags": "01100000110010110111111101010010011001101110101111100110110000110000011012222112121222122211122222122121112111112111221112112121122211112221212211111111111111111111", "positions_angstrom": [[5.218, 5.362, 7.966], [2.88, 3.37, 15.716], [8.102, 6.278, 9.483], [4.324, 3.213, 6.078], [1.137, 1.319, 5.893], [6.629, 0.207, 6.096], [0.399, 10.289, 8.048], [4.559, 6.758, 7.408], [2.69, 5.916, 10.308], [4.697, 0.652, 13.235], [2.836, 3.386, 5.436], [2.194, 7.564, 6.623], [0.994, 8.077, 9.713], [7.838, 1.337, 8.213], [2.136, 2.306, 9.2], [0.024, 5.548, 10.038], [4.456, 1.588, 6.206], [9.14, 9.305, 9.82], [6.202, 7.497, 11.19], [7.107, 3.555, 14.223], [5.53, 5.598, 9.507], [3.929, 10.241, 9.238], [4.115, 10.039, 10.851], [6.155, 3.706, 11.476], [0.028, 6.51, 5.475], [0.856, 2.223, 10.178], [10.154, 7.907, 7.628], [1.174, 6.663, 10.496], [5.563, 3.87, 5.201], [4.366, 4.037, 7.5], [3.108, 4.398, 11.05], [4.326, 9.26, 6.255], [7.028, 4.199, 5.903], [9.213, 5.142, 9.092], [1.127, 7.009, 12.068], [3.38, 8.829, 8.619], [7.637, 2.713, 6.112], [8.464, 1.189, 10.716], [4.648, 4.337, 11.642], [1.472, 2.885, 6.172], [2.074, 4.284, 12.217], [0.279, 0.036, 11.456], [9.182, 10.292, 11.147], [0.607, 7.782, 6.305], [2.065, 4.846, 15.779], [0.201, 0.11, 6.426], [0.867, 1.565, 11.694], [7.126, 5.033, 11.464], [-0.036, 2.404, 12.682], [5.175, 2.159, 17.477], [8.735, 9.567, 12.5], [1.792, 2.91, 7.764], [9.182, 0.542, 6.115], [6.759, 6.229, 10.402], [7.89, 2.213, 9.596], [9.522, 5.233, 7.525], [6.44, 2.775, 10.15], [2.813, 0.866, 9.015], [10.381, 8.952, 8.861], [7.81, 1.194, 6.611], [5.103, 0.162, 6.648], [3.623, 8.076, 7.194], [8.781, 3.602, 9.442], [6.694, 2.895, 12.758], [5.194, 0.178, 8.255], [0.514, 9.245, 5.591], [6.644, 5.122, 7.198], [0.252, 3.848, 5.699], [9.777, 5.136, 5.937], [3.49, 0.104, 12.355], [3.189, 3.318, 9.873], [8.309, 4.967, 5.216], [3.549, 1.94, 19.391], [5.19, 8.499, 21.407], [5.191, 5.78, 21.223], [1.694, 7.034, 22.805], [1.692, 5.781, 21.223], [3.19, 4.689, 19.449], [8.743, 5.869, 19.151], [5.188, 1.779, 22.796], [6.987, 9.857, 19.559], [3.438, 0.486, 23.161], [7.152, 6.863, 15.576], [6.939, 9.617, 21.693], [-0.06, 4.372, 21.711], [1.688, 3.254, 21.414], [10.441, 8.563, 17.902], [6.937, 2.926, 23.23], [8.687, 1.779, 22.799], [8.69, 3.257, 21.418], [9.285, 7.011, 13.628], [1.469, 1.169, 15.891], [10.365, 1.836, 19.284], [6.939, 8.181, 23.227], [1.684, 0.53, 21.21], [8.694, 5.785, 21.229], [8.687, 0.532, 21.21], [1.692, 8.501, 21.407], [7.069, 2.245, 15.206], [-0.062, 2.926, 23.232], [5.188, 0.528, 21.209], [5.282, 4.603, 17.313], [3.44, 4.369, 21.703], [1.728, 0.778, 19.183], [-0.073, 4.595, 19.503], [3.563, 3.383, 17.993], [3.442, 8.182, 23.226], [1.584, 5.956, 19.138], [6.873, 3.385, 17.993], [10.306, 3.196, 17.827], [8.81, 9.969, 17.472], [5.537, 10.048, 17.404], [5.191, 7.033, 22.806], [4.966, 7.142, 13.965], [3.411, 9.929, 19.36], [8.49, 2.105, 17.588], [6.937, 0.484, 23.166], [3.443, 5.737, 23.178], [6.851, 1.924, 19.394], [0.245, 10.594, 14.758], [1.279, 10.266, 17.385], [3.441, 9.617, 21.689], [7.141, 4.627, 19.527], [-0.081, 2.462, 15.968], [6.941, 5.738, 23.183], [1.423, 4.809, 17.342], [8.691, 8.504, 21.415], [-0.042, 9.848, 19.575], [8.587, 0.671, 19.149], [5.19, 3.253, 21.412], [-0.052, 5.738, 23.186], [1.687, 1.779, 22.798], [8.453, 7.408, 17.842], [5.239, 0.652, 19.075], [5.242, 6.0, 15.755], [1.778, 2.272, 17.741], [-0.058, 9.619, 21.691], [-0.065, 0.484, 23.166], [8.693, 7.036, 22.811], [6.986, 8.65, 17.0], [6.94, 4.371, 21.708], [3.292, 0.484, 15.655], [3.438, 2.927, 23.227], [-0.055, 8.182, 23.225], [-0.174, 4.693, 12.761], [0.046, 7.998, 15.954], [4.775, 1.928, 15.036], [10.37, 7.082, 19.345], [7.196, 8.018, 13.468], [7.361, 9.544, 15.264], [3.447, 8.897, 17.018], [2.419, 1.306, 12.116], [9.258, 6.143, 15.706], [8.462, 4.377, 14.276], [3.188, 6.005, 15.741], [5.279, 7.515, 17.103], [5.748, 4.335, 14.644], [0.791, 5.114, 14.845], [1.91, 7.624, 18.142], [3.834, 7.409, 12.152], [0.275, 8.663, 13.627], [2.72, 9.271, 12.923], [8.752, 4.648, 17.466], [8.748, 0.825, 15.611]]}, "run_times": ["melt and quench of 2 cells with the learned potential PET-MAD, 64 runs (164 atoms): 2,233 to 5,214 s each on 4 vCPUs (AMD EPYC, Intel Xeon).", "r²SCAN relaxation in VASP, 128 runs (164 atoms): 1,324 to 6,794 s each on 16 vCPUs (AMD EPYC, Intel Xeon).", "HSE06 single point in VASP, 4 runs (164 atoms): 1,535 to 2,508 s each on 16 vCPUs (AMD EPYC)."]}